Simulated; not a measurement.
{"formula": "Na2Mg2IO6", "space_group": "C2/m", "property": "relaxed structure and formation energy", "method": {"name": "r²SCAN", "program": "dft", "known_error": "On oxides and halides in our tests, it missed measured formation enthalpies by 0.07 eV per atom and volumes by 1% on average. Its competing phases and elements may have used any of our builds. Put on one zero, their energies agreed within 0.13 meV per atom in nine of ten, but about one magnetic run in fifty ended in another state."}, "notes": ["A learned potential took the relaxation's first steps, and DFT finished it. No distortion of lower symmetry was looked for, except any that an order of spins or orbitals brings, so the crystal may be unstable against one.", "The values with spin–orbit coupling rest on a further run, with no atom moved and the spins started along c. All the others leave it out.", "The hull is built from a list of measured and predicted phases of these elements, in the same method. Most of those were relaxed by a learned potential and then loosely by DFT, which in a few left the potential's cell as it was.", "A label such as O1 counts that element's sites, in the structure's order.", "The formation energy is relative to bcc Na, hcp Mg, solid I₂ and O₂ molecules.", "Our list of phases has no other structure of this formula, so none was compared.", "Without a U, r²SCAN can turn an insulating oxide or halide with moments into a metal.", "r²SCAN can give a metal moments that are too large, or that the real one lacks, and can choose the wrong order."], "caution": "Some of these results are doubtful; see the notes after them.", "values": {"formation_energy_eV_per_atom": -1.709, "energy_above_hull_meV_per_atom": 115, "cohesive_energy_eV_per_atom": 3.88, "band_gap_eV": 0.0, "states_at_fermi_level_per_eV_per_atom": 0.03, "unenhanced_sommerfeld_coefficient_mJ_per_K2_per_mol_of_atoms": 0.07, "density_g_per_cm3": 3.91, "volume_Å3_per_atom": 12.27, "magnetic_order": "ferromagnetic", "kind_of_order_is_decided_in_this_method": true, "net_moment_μB_per_formula_unit": 1.0, "formation_energy_with_spin_orbit_eV_per_atom": -1.701, "band_gap_with_spin_orbit_eV": 0.0, "states_at_fermi_level_with_spin_orbit_per_eV_per_atom": 0.03, "dimensions_of_bonding": 3, "is_polar": false, "nearest_neighbours_Å": {"I–O": 2.01, "Mg–O": 2.09, "Na–O": 2.41}, "neighbours": {"Na": "6 O (2 at 2.41 and 4 at 2.43 Å) [NaO₆ octahedron, angles 74 to 104°]", "Mg": "6 O (2 at 2.09, 2 at 2.10 and 2 at 2.15 Å) [MgO₆ octahedron, angles 81 to 99°]", "I": "6 O (2 at 2.01 and 4 at 2.02 Å) [IO₆ octahedron, angles 85 to 95°]", "O1": "1 I at 2.01 Å, 2 Mg at 2.10 Å and 2 Na at 2.43 Å", "O2": "1 I at 2.02 Å, 2 Mg at 2.09 and 2.15 Å and 2 Na at 2.41 and 2.43 Å"}, "shortest_distances_of_other_pairs_Å": {"Mg–Mg": 3.0, "Na–Na": 3.02, "Na–Mg": 3.25}, "lowest_mixture_of_other_formulas": [{"formula": "NaMg2IO6", "space_group": "Pnnm", "share_of_atoms": 0.568, "formation_energy_eV_per_atom": -1.737, "structure_is_by_analogy": true}, {"formula": "Na5IO6", "space_group": "C2/m", "share_of_atoms": 0.273, "formation_energy_eV_per_atom": -1.462, "structure_is_from": "the Materials Project"}, {"formula": "MgO", "space_group": "Fm-3m", "share_of_atoms": 0.136, "formation_energy_eV_per_atom": -2.973, "structure_is_from": "the Materials Project"}, {"formula": "NaI", "space_group": "Fm-3m", "share_of_atoms": 0.023, "formation_energy_eV_per_atom": -1.484, "structure_is_from": "the Materials Project"}], "energy_above_that_mixture_meV_per_atom": 115}, "structure": {"cell": {"a": 5.381, "b": 9.149, "c": 5.8, "beta": 109.02}, "sites": [["Na", "4g", 0, 0.1747, 0], ["Mg", "4h", 0, 0.3359, 0.5], ["I", "2c", 0, 0, 0.5], ["O", "4i", 0.2463, 0, 0.3046], ["O", "8j", 0.2227, 0.1629, 0.6963]], "relaxed_in": "r²SCAN", "before_relaxation": {"source": "a calculated one from the Alexandria database", "space_group": "C2/m", "cell": {"a": 5.447, "b": 9.252, "c": 5.904, "beta": 108.8}, "sites": [["Na", "4g", 0, 0.1737, 0], ["Mg", "4h", 0, 0.3357, 0.5], ["I", "2c", 0, 0, 0.5], ["O", "4i", 0.2464, 0, 0.3063], ["O", "8j", 0.2212, 0.1624, 0.695]]}}, "notes_on_the_results": {"notes": ["The states at the Fermi level are averaged over about 0.1 eV. Its bands overlap so little that this average may be what gives it most of them, so they and the Sommerfeld coefficient are only rough.", "Through its 6 O, Na shares edges with 3 Na, 4 Mg and 2 I, and corners with 4 Mg and 2 I. Through its 6 O, Mg shares edges with 4 Na, 3 Mg and 3 I, and corners with 4 Na. Through its 6 O, I shares edges with 4 Na and 6 Mg, and corners with 4 Na.", "Any gap is under 0.05 eV, as the valence and conduction bands touch or nearly do. They are at most 0.03 eV apart.", "With spin–orbit coupling any gap is at most 0.02 eV."]}, "run_times": {"relaxation_and_ground_state": ["The learned potential PET-MAD, first guess at the structure, which DFT may not use (11 atoms): 12 s on 4 vCPUs (AMD EPYC).", "r²SCAN single point, 8 runs (11 atoms): from 11 s to 33 s (both of those: 192 k-points, spin-polarised, light settings) on 4 vCPUs (Intel Xeon), summing to 2.7 min.", "r²SCAN single point, 3 runs: from 13 s (11 atoms, 672 k-points) to 15 s (22 atoms, 96 k-points, spin-polarised, light settings) on 16 vCPUs (Intel Xeon), summing to 42 s.", "r²SCAN relaxation, 2 runs (11 atoms, 294 k-points, 5 steps): 13 s (spin-polarised) and 14 s on 16 vCPUs (Intel Xeon).", "r²SCAN single point with band energies, 3 runs (11 atoms, 672 k-points, spin-polarised): from 19 s (bands at 5 k-points) to 35 s (bands at 454 k-points) on 16 vCPUs (Intel Xeon), summing to 76 s.", "r²SCAN single point with density of states (11 atoms, 180 k-points, 1,440-point k-mesh for the density of states, spin-polarised): 20 s on 16 vCPUs (Intel Xeon).", "r²SCAN+SOC single point with density of states (11 atoms, 180 k-points, 1,440-point k-mesh for the density of states): 79 s on 16 vCPUs (AMD EPYC).", "r²SCAN+SOC single point with band energies (11 atoms, 180 k-points, bands at 18 k-points): 10 s on 16 vCPUs (AMD EPYC).", "Together these used 79 vCPU-minutes."]}}